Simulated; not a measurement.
{"formula": "KLiB2Br8", "space_group": "R-3", "property": "orbital make-up of the electronic states", "method": {"name": "r²SCAN+rVV10, with Löwdin's projections of the states", "program": "our DFT code", "known_error": "In our tests on 61 crystals, our DFT code and VASP agreed within 0.05 eV on a centre and 1 point on a share nine times in ten, but another choice of orbitals often changes a share by 10 to 60% of itself, and typically moves a centre by 0.1 eV, or by 0.3 for an early metal's d and 0.7 for a metal's p."}, "notes": ["Our DFT code projects the states on free atoms' orbitals, made orthogonal by Löwdin's method, and our own script averages over energy, so counts and shares are approximate.", "A shell's centre is the mean energy of the middle 80% of its filled states, over all its element's atoms, and its marks are the means around their 10% and 90% points. Its count includes its share of the bonds, so a formally empty shell has one too.", "Energies are from the valence-band top, and states are counted down to −17 eV. A shell may have gaps between its marks, so its centre is a mean and needn't be a level. Weight in a distant band can pull a mark far out, and the centre too.", "The shares of the highest filled and the lowest empty state are means over any states that are degenerate with them. Those within 0.3 eV can differ, since a flatter band nearby can outweigh that state.", "These states are calculated without spin–orbit coupling, which would split Br 4p.", "The remaining notes are on the crystal's structure and ground state.", "The gap of a halide in r²SCAN+rVV10 is typically 25 to 35% too narrow, by our tests."], "caution": "Some of these results are doubtful; see the notes after them.", "values": {"filled_shells": {"K 3p": {"electrons_per_atom": 6.0, "centre_eV": -12.23, "lower_mark_eV": -12.3, "upper_mark_eV": -12.2}, "B 2p": {"electrons_per_atom": 2.2, "centre_eV": null, "lower_mark_eV": null, "upper_mark_eV": -3.1}, "Br 4p": {"electrons_per_atom": 5.3, "centre_eV": -1.67, "lower_mark_eV": -4.5, "upper_mark_eV": -0.2}}, "shares_within_0.3_eV_of_the_valence_band_top_percent": {"Br 4p": 99, "the rest": 1}, "shares_within_0.3_eV_of_the_conduction_band_bottom_percent": {"Br 4p": 34, "B 2p": 5, "the rest": 61}, "shares_of_the_highest_filled_state_percent": {"Br 4p": 99}, "shares_of_the_lowest_empty_state_percent": {"Br 4p": 33, "B 2p": 5, "the rest": 62}}, "structure": {"cell": {"a": 6.285, "c": 27.306}, "sites": [["K", "3a", 0, 0, 0], ["Li", "3b", 0, 0, 0.5], ["B", "6c", 0, 0, 0.2509], ["Br", "6c", 0, 0, 0.3246], ["Br", "18f", 0.0089, 0.3107, 0.7727]], "relaxed_in": "r²SCAN+rVV10", "starting_structure": "a calculated one from the Alexandria database"}, "ground_state": {"method": "r²SCAN+rVV10", "program": "our DFT code", "energy_above_hull_meV_per_atom": 17, "magnetic_order": "none"}, "notes_on_the_results": {"notes": ["Part of B 2p lies far down, among the s bands, which pull its lower mark down to −14.1 eV, and can pull its centre too, which comes out at −6.34 eV, so neither is given as a value.", "The highest energy at which K 3p holds most of the states is −12.17 eV, and the next band begins 5.45 eV above that.", "The rest of the states lies in shells that aren't named, such as most elements' outer s, or in no orbital, as between the atoms. At the conduction-band bottom it is so large that the named shells are a poor description. Most metals' empty p shells aren't projected on, so their neighbours' counts and shares take in part of that weight."]}, "run_times": {"this_property": ["Our DFT code, r²SCAN+rVV10 single point with density of states (12 atoms, 5×5×5 k-mesh, 11×11×11 k-mesh for the density of states): 34 s on 16 vCPUs (Intel Xeon)."]}}